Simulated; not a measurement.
{"formula": "Cs2NaAlBi2", "space_group": "Ibam", "property": "relaxed structure and formation energy", "method": {"name": "r²SCAN+rVV10", "program": "our DFT code"}, "notes": ["A learned potential took the relaxation's first steps, and DFT finished it. No distortion of lower symmetry was looked for, except any that an order of spins or orbitals brings, so the crystal may be unstable against one.", "The values with spin–orbit coupling rest on a further run, with no atom moved. All the others leave it out. In our tests on six compounds, our DFT code and VASP differed by 0.01 eV per atom on average in the coupling's effect on the formation energy.", "The hull is built from a list of measured and predicted phases of these elements, in the same method. Most of those were relaxed by a learned potential and then loosely by DFT, which in a few left the potential's cell as it was.", "Without spin–orbit coupling, which lowers free atoms of Tl, Pb, Bi and Po, the cohesive energy is too high.", "The formation energy is relative to bcc Cs, bcc Na, fcc Al and rhombohedral Bi.", "Our list of phases has no other structure of this formula, so none was compared.", "Its two gaps alone don't show whether spin–orbit coupling has inverted the bands.", "Without spin–orbit coupling, the gap in r²SCAN+rVV10 of a compound of Pb, Bi or Po can be far wider than the real one, as it is in PbTe and Bi₂Te₃.", "With spin–orbit coupling a gap in r²SCAN+rVV10 is usually too narrow, unless the bands are inverted, so it needn't be nearer the real one than the gap without."], "structure": {"cell": {"a": 7.435, "b": 17.159, "c": 7.236}, "sites": [["Cs", "8j", 0.2298, 0.1711, 0], ["Na", "4a", 0, 0, 0.25], ["Al", "4b", 0.5, 0, 0.25], ["Bi", "8j", 0.2071, 0.4096, 0]], "relaxed_in": "r²SCAN+rVV10", "before_relaxation": {"source": "a calculated one from the Open Quantum Materials Database", "space_group": "Ibam", "cell": {"a": 7.564, "b": 17.494, "c": 7.349}, "sites": [["Cs", "8j", 0.2349, 0.1678, 0], ["Na", "4a", 0, 0, 0.25], ["Al", "4b", 0.5, 0, 0.25], ["Bi", "8j", 0.2057, 0.4111, 0]]}}, "values": {"formation_energy_eV_per_atom": -0.534, "energy_above_hull_meV_per_atom": 0, "cohesive_energy_eV_per_atom": 2.46, "band_gap_eV": 1.05, "gap_is_direct": false, "least_direct_gap_eV": 1.12, "density_g_per_cm3": 5.28, "volume_Å3_per_atom": 38.47, "magnetic_order": "none", "formation_energy_with_spin_orbit_eV_per_atom": -0.517, "band_gap_with_spin_orbit_eV": 0.54, "least_direct_gap_with_spin_orbit_eV": 0.62, "dimensions_of_bonding": 3, "is_polar": false, "nearest_neighbours_Å": {"Al–Bi": 2.84, "Na–Bi": 3.23, "Cs–Bi": 3.81}, "neighbours": {"Cs": "6 Bi at 3.81 to 4.51 Å, 2 Na at 3.85 Å, 2 Al at 3.99 Å and 4 Cs (2 at 4.53 and 2 at 4.60 Å)", "Na": "4 Bi at 3.23 Å, 2 Na at 3.62 Å, 2 Al at 3.72 Å and 4 Cs at 3.85 Å", "Al": "4 Bi at 2.84 Å, 2 Al at 3.62 Å, 2 Na at 3.72 Å and 4 Cs at 3.99 Å", "Bi": "2 Al at 2.84 Å (79° apart), 2 Na at 3.23 Å and 5 Cs at 3.81 to 4.13 Å [1 more Cs at 4.51 Å]"}, "lowest_mixture_of_other_formulas": [{"formula": "Cs3Al2Bi3", "space_group": "P2_1/m", "share_of_atoms": 0.593, "formation_energy_eV_per_atom": -0.442, "structure_is_by_analogy": true}, {"formula": "Na3Bi", "space_group": "P6_3/mmc", "share_of_atoms": 0.222, "formation_energy_eV_per_atom": -0.495, "structure_is_from": "the Materials Project"}, {"formula": "Cs6AlBi3", "space_group": "P2_1/m", "share_of_atoms": 0.185, "formation_energy_eV_per_atom": -0.56, "structure_is_by_analogy": true}], "energy_above_that_mixture_meV_per_atom": -58}, "notes_on_the_results": {"notes": ["The relaxed crystal is itself among the listed phases, one from our own calculations.", "No moments survive from a start with parallel spins.", "The band gap is indirect, from a point near k = (0.33, 0, 0) to Γ. At their nearest, the two edges' k-points lie 0.28 Å⁻¹ apart. The least direct gap lies at Γ. Here k is in the reciprocal axes of the conventional cell."], "on_the_method": {"known_error": "On compounds with a large volume per atom in our tests, it missed measured formation enthalpies by 0.06 eV per atom and volumes by 1.7% on average. Its competing phases and elements may have used any of our builds. Put on one zero, their energies agreed within 0.13 meV per atom in nine of ten, but about one magnetic run in fifty ended in another state."}}, "run_times": {"relaxation_and_ground_state": ["The learned potential PET-MAD, first guess at the structure, which DFT may not use (12 atoms): 13 s on 4 vCPUs (AMD EPYC).", "Our DFT code, r²SCAN+rVV10 single point, 2 runs (12 atoms): 6 s (16 k-points) and 20 s (3×3×3 k-mesh, spin-polarised) on 4 vCPUs.", "Our DFT code, r²SCAN+rVV10 relaxation, 2 runs (12 atoms): 7 s (75 k-points, 2 steps) and 11 s (36 k-points, 6 steps) on 16 vCPUs (AMD EPYC).", "Our DFT code, r²SCAN+rVV10 single point with band energies (12 atoms, 24 k-points, bands at 46 k-points): 8 s on 16 vCPUs (AMD EPYC).", "Our DFT code, r²SCAN+rVV10 single point with band energies (12 atoms, 24 k-points, bands at 14 k-points): 9 s on 4 vCPUs (AMD EPYC).", "Our DFT code, r²SCAN+rVV10+SOC single point with band energies, 2 runs (12 atoms, 16 k-points): 10 s (with a search for the band edges over many further k-points) and 11 s (bands at 11 k-points) on 16 vCPUs (AMD EPYC).", "Together these used 16 vCPU-minutes."]}}